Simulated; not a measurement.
{"formula": "Ca3Pd2As4", "space_group": "C2/m", "property": "Bader charges", "method": {"name": "r²SCAN, with Bader's analysis of the density", "program": "our DFT code", "known_error": "In our tests on over 100 crystals, our DFT code's and VASP's mean charges of an element differed by 0.01 e in the median, and by about 0.3 e at most, in perchlorates, where our DFT code's match a calculation with all the electrons."}, "notes": ["Sites are numbered by element in the order of the structure's list, and are given only where an element's atoms differ by 0.05 e or more.", "A Bader charge is not an oxidation state: in a salt it's usually smaller, and in an alloy it also counts how the atoms share the space.", "Our own script averages the atoms' charges, and gives any maximum of the density on a bond between two like atoms of a non-metal or metalloid to those atoms.", "Electrons between the atoms, as in an electride, count as an atom's unless the density has a maximum there."], "structure": {"cell": {"a": 10.943, "b": 4.385, "c": 8.264, "beta": 101.15}, "sites": [["Ca", "2a", 0, 0, 0], ["Ca", "4i", 0.3371, 0, 0.3349], ["Pd", "4i", 0.3912, 0, 0.7168], ["As", "4i", 0.0584, 0, 0.3852], ["As", "4i", 0.2784, 0, 0.9398]], "relaxed_in": "r²SCAN", "starting_structure": "a calculated one from the Alexandria database"}, "values": {"mean_charges_e": {"Ca": 1.45, "Pd": -0.68, "As": -0.74}, "charges_of_unlike_sites_e": {"As1": -0.77, "As2": -0.71}, "mean_basin_volumes_Å3": {"Ca": 14.0, "Pd": 24.1, "As": 26.1}}, "ground_state": {"method": "r²SCAN", "program": "our DFT code", "energy_above_hull_meV_per_atom": 32, "magnetic_order": "none"}, "run_times": {"this_property": ["Our DFT code, r²SCAN single point with Bader charges (9 atoms, 480 k-points): 16 s on 16 vCPUs (AMD EPYC)."]}}